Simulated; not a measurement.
{"formula": "VB", "space_group": "Cmcm", "property": "dilute substitutional solute", "of": {"solute": "O", "on_the_site_of": "B"}, "method": {"name": "r²SCAN supercell, relaxed in a fixed cell and corrected for its strain", "program": "dft", "known_error": "In pure non-magnetic metals, plain r²SCAN missed 22 measured heats of solution by 0.13 eV on average and up to 0.5, 32 changes of volume by 0.6 Å³ and up to 3.8, with transition metals' the worst, and 18 bindings with a vacancy by 0.07 eV and up to 0.2, and all three heats at saturation were 0.3 to 0.7 eV too high; no compound was checked."}, "notes": ["One atom of O took the place of one of B in a supercell of 96 atoms that repeats every 10.0 Å, and the atoms were relaxed in the fixed cell.", "No site between the atoms was calculated. Each relaxation kept its starting symmetry, so a lower form with less would have been missed. Zero-point motion and the entropy of vibrations are left out."], "structure": {"cell": {"a": 3.031, "b": 8.004, "c": 2.957}, "sites": [["V", "4c", 0, 0.1476, 0.25], ["B", "4c", 0, 0.4373, 0.25]], "relaxed_in": "r²SCAN", "starting_structure": "a measured one from the Crystallography Open Database"}, "values": {"replaces": "B", "heat_of_solution_from_its_element_eV": -1.03, "chemical_potential_of_the_replaced_atom_for_that_heat_from_its_element_eV": -1.53, "heat_of_solution_at_saturation_eV": 3.23, "change_of_volume_Å3_per_solute_atom": 2.7}, "ground_state": {"method": "r²SCAN", "program": "dft", "energy_above_hull_meV_per_atom": 0, "magnetic_order": "none"}, "notes_on_the_results": {"notes": ["Its heat of solution on B is −1.03 eV, counted from O₂ molecules, so dissolving it gives off heat. That is for the growth of the host that favours the solute most, with a chemical potential, counted from the element at 0 K, of −1.53 eV for B, in equilibrium with solid V₃B₂ from the Materials Project. At saturation the heat on B is 3.23 eV, with chemical potentials, counted from the elements at 0 K, of −4.26 eV for O and −1.53 eV for B, in equilibrium with solid V₃B₂ from the Materials Project and solid V₅O₆ from our own calculations. That heat depends on how stable solid V₅O₆ really is, for which only a predicted structure was used. The higher that is, the less dissolves there. The other elements' sites weren't calculated, and may be cheaper.", "Relaxing moves the nearest atoms: 2 B by 0.12 Å outwards on average. By the cell's stress and the host's bulk modulus, each atom of O would swell the crystal by 2.7 Å³, or 31% of a mean atom's volume. No moment was put on the solute."]}, "run_times": {"this_property": ["Choice of a supercell: 3 s on 16 vCPUs (AMD EPYC).", "r²SCAN single point, 5 runs: from 20 s (4 atoms, 4,608 k-points) to 3.1 min (96 atoms, 192 k-points) on 16 vCPUs (AMD EPYC), summing to 5.8 min.", "r²SCAN relaxation in a fixed cell, 2 runs (96 atoms, 3×3×3 k-mesh): 69 s (4 steps) and 2.0 min (12 steps) on 16 vCPUs (AMD EPYC).", "Together these used 2.4 vCPU-hours.", "Its runs, timed or not, include those on the perfect crystal, but not any shared ones behind its elements' energies and its competing phases."]}}